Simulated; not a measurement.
{"formula": "MgPd2Al", "space_group": "P4/mmm", "property": "optical response and colour of a metal", "method": {"name": "r²SCAN", "program": "dft", "known_error": "In our tests on 21 metals, its reflectance near 633 nm missed the measured one by 4 percentage points in the median, but by 19 to 28 in copper, TiN and AuAl₂, and in an earlier test by 38 in VN."}, "notes": ["The spectrum is that of independent particles, without local fields or spin–orbit coupling. The free electrons' damping isn't calculated, but taken as 0.1 eV. The transitions between bands are smeared by 0.1 eV, and their lifetimes, which would smooth peaks and dips, are left out.", "A reflectance is a flat surface's at normal incidence, and the colour is that of its mirror reflection in daylight. They and ε are means over polarisations. The film is free-standing and has that mean ε, and the sunlight is AM1.5G. The sphere is far smaller than the wavelength, and a value for a range is a mean over photon energy. The dip is the lowest clear local minimum from 390 to 750 nm, and its place is only rough.", "The lowest plasmon is taken as the first energy at which ε₁ rises through zero with an ε₂ under 2, or under 5 if that zero is sharp. The strongest peak of energy loss can lie far higher. Over 8 eV ε₁ often grazes zero, so the plasmon can be many eV wide, and another zero could have counted. Its energy hasn't been tested against measurement."], "caution": "The crystal's structure or ground state is in some doubt; see the notes after the results.", "structure": {"cell": {"a": 4.404, "c": 3.055}, "sites": [["Mg", "1a", 0, 0, 0], ["Pd", "2e", 0, 0.5, 0.5], ["Al", "1c", 0.5, 0.5, 0]], "relaxed_in": "r²SCAN", "starting_structure": "a calculated one from the Alexandria database"}, "values": {"unscreened_plasma_energy_of_free_electrons_eV": 7.3, "least_unscreened_plasma_energy_over_polarisations_eV": 6.76, "polarisation_of_plasmon_and_onset": "across c", "lowest_plasmon_eV": 15.58, "interband_onset_eV": null, "reflectance_percent": {"450 nm": 32, "550 nm": 60, "633 nm": 77, "650 nm": 80}, "permittivity_at_633_nm": {"ε1": -8.9, "ε2": 4.3}, "dip_in_reflectance": {"wavelength_nm": 430, "reflectance_percent": 29}, "interband_ε2": {"0.5 eV": 50, "0.75 eV": 35, "1 eV": 13, "1.25 eV": 5.9, "1.5 eV": 3.6, "2 eV": 3.7, "3 eV": 6.0, "5 eV": 5.6}, "plasmonic_quality_−ε1/ε2_at_633_nm": 2.1, "colour_CIELAB": {"L*": 82, "a*": 3, "b*": 29, "C*": 29}, "sunlight_absorbed_by_an_opaque_piece_percent": 25, "daylight_through_a_10_nm_film_percent": 57, "width_of_hyperbolic_range_eV": 0.0, "absorption_of_a_small_sphere_in_water_um2_per_um3": {"400 to 700 nm": 37, "700 to 1350 nm": 1.8}, "mean_interband_ε2_from_800_to_2500_nm": 19}, "ground_state": {"method": "r²SCAN", "program": "dft", "energy_above_hull_meV_per_atom": 10, "magnetic_order": "none"}, "notes_on_the_results": {"notes": ["The free electrons' plasma energy is 7.30 eV (7.6 across c and 6.8 along c). The plasmon is given for light polarised across c, where the crystal conducts best. That polarisation's ε₁ first rises through zero at 2.78 eV, but with an ε₂ of 4.8 that is too damped to count as a plasmon. With such a loss a zero counts only if its width is under a fifth of its energy, and this one's width is 0.95 eV. The lowest zero that is sharp, or has little loss, is the plasmon at 15.58 eV.", "Up to 8 eV, the mean ε₂ of the transitions between bands has a local peak of 9.0 at 3.5 eV. For light polarised across c, the ε₂ of the transitions between bands is already over 1 at 0.3 eV, the lowest energy that is looked at, so no onset is given. A clear window, in which it stays under 1 just above the plasmon, is looked for only where the plasmon lies under 5 eV.", "At 633 nm, depending on the polarisation, it reflects 80% across c and 72% along c, a contrast of 8 points.", "Between 0.5 and 5 eV, a small sphere of it in water absorbs with its most prominent peak at 2.48 eV, where its cross-section for each volume is 55 μm² per μm³ and ε is −3.0 + 4.5i for the polarisation that absorbs most. By 5 eV that cross-section has risen further, to 70. The sphere's plasmon needs ε₁ near −3.5 and a small ε₂.", "From 4.66 eV to 5.19 eV, ε₁ is negative for one polarisation and positive for another, and that is the widest of several such stretches. But to count as hyperbolic it has to be larger in size than ε₂ in both, and no such range is 0.05 eV wide. Within that stretch it comes nearest at 5.05 eV, where ε is −0.59 + 5.6i across c and 0.62 + 5.8i along c.", "The remaining notes are on the crystal's structure and ground state.", "The crystal lies 10 meV per atom above another structure of this formula, one from Alexandria in space group P4/mmm too but with its atoms arranged differently."]}, "run_times": {"this_property": ["r²SCAN single point with independent-particle optics (4 atoms, 980 k-points, 490-point k-mesh for the optics, 55 bands, k·p interpolation between the k-points): 50 s on 4 vCPUs (Intel Xeon)."]}}